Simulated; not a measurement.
{"formula": "Mg2HgCdSe4", "space_group": "I-42m", "property": "surface energy and band edges", "of": {"face": "(1 1 0)", "terminations": ["Mg2Se2, with HgCdSe2 at 2.14 Å beneath it as cut", "HgCdSe2, with Mg2Se2 at 2.14 Å beneath it as cut"]}, "method": {"name": "r²SCAN+rVV10 on a slab, with HSE06 for the band edges that are marked so", "program": "dft", "known_error": "In our tests on ten faces, ionisation energies were on average 0.4 eV off in HSE06 and 0.8 in r²SCAN, and up to 1.1 and 1.7 too low (MgO), and seven faces' affinities 0.3 and 0.4 eV off on average, and up to 0.9 and 1.2; the surface energy is untested."}, "notes": ["The band edges are the crystal's own, and leave out the face's states in the gap, which either side may hold.", "The cut breaks 3.9 Mg–Se (2.56 Å), 2.0 Cd–Se (2.64 Å) and 2.0 Hg–Se (2.67 Å) bonds per nm², for the two new faces together.", "The slab's two sides differ, so its energy and stress are their means, and any pair of numbers is in the order of the terminations.", "The slab is bare and stoichiometric. A learned potential (PET-OMat) chose its cut and starting positions, from which r²SCAN+rVV10 relaxed it, with its middle held. A reconstruction may have been missed.", "The remaining notes are on the crystal's structure and ground state.", "The gap in r²SCAN+rVV10 is typically 20 to 30% too narrow, by our tests.", "With spin–orbit coupling a gap in r²SCAN+rVV10 is usually too narrow, so it needn't be nearer the real one than the gap without."], "structure": {"cell": {"a": 6.047, "c": 11.946}, "sites": [["Mg", "4d", 0, 0.5, 0.25], ["Hg", "2a", 0, 0, 0], ["Cd", "2b", 0, 0, 0.5], ["Se", "8i", 0.2481, 0.2481, 0.3686]], "relaxed_in": "r²SCAN+rVV10", "starting_structure": "a calculated one from the Alexandria database", "slab": {"atoms": 40, "thickness_A": 21.4, "surface_cell": {"a": 7.35, "b": 7.35, "gamma": 108.8}}}, "values": {"mean_surface_energy_J_per_m2": 0.51, "ionisation_energy_eV": [5.97, 6.36], "electron_affinity_eV": [4.47, 4.86], "ionisation_energy_hse06_eV": [6.27, 6.63], "electron_affinity_hse06_eV": [4.29, 4.65], "filled_surface_states_above_valence_top_eV": 0.15, "mean_tensile_surface_stress_averaged_over_directions_N_per_m": 0.2, "outer_atoms_move_out_from_slab_middle_A": [{"Se": 0.23, "Mg": -0.45}, {"Hg": -0.54, "Cd": -0.54, "Se": 0.15}]}, "ground_state": {"method": "r²SCAN+rVV10", "program": "dft", "energy_above_hull_meV_per_atom": 26, "magnetic_order": "none"}, "notes_on_the_results": {"notes": ["The values leave out spin–orbit coupling, which takes the crystal's gap from 1.50 to 1.39 eV, and can move both band edges."]}, "run_times": {"this_property": ["The learned potential PET-OMat, first guess at the structure, which DFT may not use (8 atoms): 10 s on 4 vCPUs (AMD EPYC).", "The learned potential PET-OMat, screening and relaxations of candidate slabs, 3 runs (at most 128 atoms): from 32 s (1 face) to 3.4 min (13 faces) on 16 vCPUs (Intel Xeon), summing to 5.1 min.", "r²SCAN+rVV10 single point, 15 runs: from 21 s (32 atoms, 16 k-points, cell with vacuum) to 4.9 min (64 atoms, 40 k-points, cell with vacuum) on 16 vCPUs (AMD EPYC), summing to 23 min.", "r²SCAN+rVV10 single point, 8 runs: from 5 s (8 atoms, 54 k-points) to 80 s (16 atoms, 84 k-points) on 4 vCPUs, summing to 4.5 min.", "r²SCAN+rVV10 relaxation in a fixed cell, 8 runs (cell with vacuum): from 21 s (24 atoms, 9 k-points, 4 steps) to 3.0 min (64 atoms, 6 k-points, 9 steps) on 16 vCPUs (AMD EPYC), summing to 9.6 min.", "r²SCAN+rVV10 single point with band energies, 4 runs (cell with vacuum): from 33 s (32 atoms, 16 k-points, bands at 13 k-points) to 4.1 min (64 atoms, 12 k-points, bands at 17 k-points) on 16 vCPUs (AMD EPYC), summing to 9.2 min.", "r²SCAN+rVV10 single point with band energies, 2 runs (8 atoms, bands at 1 k-point): 8 s (32 k-points) and 12 s (75 k-points) on 4 vCPUs (AMD EPYC).", "HSE06 single point with band energies (8 atoms, 75 k-points, bands at 1 k-point): 57 s on 16 vCPUs (Intel Xeon).", "HSE06 single point, 2 runs (24 atoms, 4 k-points, cell with vacuum): 4.8 to 9.7 min each on 16 vCPUs (AMD EPYC).", "HSE06 single point, 2 runs (48 atoms, 6 k-points, cell with vacuum): 33 to 36 min each on 32 vCPUs (AMD EPYC).", "Together these used 54 vCPU-hours.", "These runs were for 4 cuts of its faces together."]}}